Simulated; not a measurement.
{"formula": "CuP3O9", "space_group": "Cc", "property": "spontaneous polarisation and its reversal", "method": {"name": "r²SCAN, by the Berry phase along a path from a relaxed non-polar structure, at 0 K", "program": "The DFT code, with our own scripts for that structure, the path, the branch and the barrier", "known_error": "In our tests on 22 ferroelectric phases, the polarisation at 0 K was typically 28% from the one measured at finite temperature and usually too high, by half or more in all five with barriers under 5 meV per atom. At worst it was 6.6 times the measured one in SrBi₂Ta₂O₉ and 3.5 times in Sn₂P₂S₆, or 1.9 and 2.3 times other published values, which we took up only after seeing those misses. No measurement tests the barrier or the field."}, "notes": ["The polarisation is the change from the reference, a non-polar structure halfway to the reversed crystal, on the one branch that the Berry phase follows over 7 points of a path from there to the crystal, which are interpolated and not relaxed. It is the charge that this route carries, and one that moves other atoms, or turns whole molecules, can give another size or the opposite sign.", "The components add as vectors along the cell's oblique axes, and so aren't projections.", "The reference was relaxed with its symmetry held, and is given with its own axes, origin and order of sites.", "The reference is the top of the path. Another route could be easier.", "The search went on to far references, which take a large shear, or a shift of over 1.2 Å for some atom or 0.56 Å as a root mean square.", "Of six far references that were found, DFT was given only the one that a learned potential, PET-OMat, chose after relaxing each itself. No value here is the potential's.", "References were sought only in the crystal's primitive cell. An antipolar order that needs a larger cell wasn't tried, and could lie far lower, even below the crystal.", "The remaining notes are on the crystal's structure and ground state.", "r²SCAN can choose the wrong magnetic order, or give one to a crystal that really has none."], "caution": "The crystal's structure or ground state is in some doubt; see the notes after the results.", "values": {"spontaneous_polarisation_μC_per_cm2": 0.6, "switching_barrier_upper_bound_meV_per_atom": 2.3, "polar_well_depth_upper_bound_meV_per_atom": 2.3, "ideal_switching_field_upper_bound_MV_per_cm": null, "its_components_along_the_axes_μC_per_cm2": {"a": -0.7, "c": -0.2}, "quanta_between_branches_μC_per_cm2": {"a": 67.6, "c": 48.5}, "shifts_along_the_polarisation_Å": {"Cu": -0.01, "P1": -0.02, "P2": 0.04, "P3": 0.01, "O1": -0.01, "O2": -0.1, "O3": -0.08, "O4": 0.23, "O5": -0.18, "O6": 0.27, "O7": -0.1, "O8": -0.08, "O9": 0.04}, "reference_band_gap_eV": 1.18, "reference_energy_above_the_crystal_meV_per_atom": 2.3, "reference_structure": {"space_group": "C2/c", "cell": {"a": 12.909, "b": 6.402, "c": 9.267, "beta": 126.37}, "sites": [["Cu", "4c", 0.25, 0.25, 0], ["P", "4e", 0, 0.4606, 0.25], ["P", "8f", 0.1166, 0.0955, 0.1816], ["O", "4a", 0, 0, 0], ["O", "8f", 0.0608, 0.3149, 0.1813], ["O", "8f", 0.1012, 0.422, 0.9138], ["O", "8f", 0.1399, 0.026, 0.836], ["O", "8f", 0.2302, 0.1273, 0.1789]]}}, "structure": {"cell": {"a": 12.91, "b": 6.388, "c": 9.269, "beta": 126.81}, "sites": [["Cu", "4a", 0, 0.2398, 0], ["P", "4a", 0.1345, 0.1022, 0.8203], ["P", "4a", 0.2435, 0.4534, 0.7368], ["P", "4a", 0.3646, 0.086, 0.6791], ["O", "4a", 0.0211, 0.1115, 0.8257], ["O", "4a", 0.1211, 0.038, 0.1813], ["O", "4a", 0.1546, 0.4017, 0.0852], ["O", "4a", 0.1629, 0.3303, 0.7866], ["O", "4a", 0.2659, 0.0539, 0.01], ["O", "4a", 0.2802, 0.2855, 0.6477], ["O", "4a", 0.3584, 0.4602, 0.4103], ["O", "4a", 0.3975, 0.0235, 0.3444], ["O", "4a", 0.4754, 0.1461, 0.6769]], "relaxed_in": "r²SCAN", "starting_structure": "a calculated one from the Alexandria database"}, "ground_state": {"method": "r²SCAN", "program": "dft", "energy_above_hull_meV_per_atom": 20, "magnetic_order": "ferromagnetic", "kind_of_order_is_decided_in_this_method": false}, "notes_on_the_results": {"notes": ["The shifts of the crystal's sites run from the reference to the crystal, and are measured from the mean of the O atoms. The largest shift in any direction is 0.39 Å, of O.", "No switching field is given, since the polarisation is under 1 μC/cm².", "The path has a gap at every point that was calculated.", "A far one, in space group C2/c, lies 204 meV per atom above the crystal. It gives no polarisation, since its moments aren't the crystal's.", "The remaining notes are on the crystal's structure and ground state.", "The magnetic order is undecided, since the lowest states are too close to rank with confidence.", "The gap depends on the order: in r²SCAN and on the same k-points, another state, with opposed spins and no net moment, has a gap that is 0.15 eV wider.", "Without a U, the gap in r²SCAN of a compound with moments on an open d shell can be several times too narrow."]}, "run_times": {"this_property": ["r²SCAN relaxation, 4 runs (26 atoms): from 11 s (72 k-points, 4 steps) to 43 s (36 k-points, spin-polarised, 16 steps) on 16 vCPUs (AMD EPYC), summing to 1.9 min.", "r²SCAN single point, 2 runs (26 atoms, 144 k-points): 11 s and 21 s (spin-polarised) on 16 vCPUs (AMD EPYC).", "r²SCAN single point with band energies, 5 runs (26 atoms): from 11 s (100 k-points, bands at 38 k-points) to 41 s (144 k-points, bands at 78 k-points, spin-polarised) on 16 vCPUs (AMD EPYC), summing to 2.0 min.", "r²SCAN single point with Berry-phase polarisation, 7 runs (26 atoms, 4×4×4 k-mesh, spin-polarised): 12 to 22 s each on 16 vCPUs (AMD EPYC), summing to 2.0 min.", "The learned potential PET-OMat, screening of polarisation-switching paths (26 atoms, 6 paths): 82 s on 4 vCPUs (AMD EPYC).", "Together these used 1.8 vCPU-hours."]}}